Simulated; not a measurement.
{"property": "core-level binding energies and their shifts (XPS)", "surface": "bare Cu(111)", "species": "What this step leaves on the surface.", "step": "Dissociative adsorption, on bare Cu(111): CoCp(CO)₂ dissociates at its bond to CO", "equation": "CoCp(CO)₂ → Co(C₅H₅)(CO)* + CO*", "notation": "A star marks what is bound to the surface. Cp is cyclopentadienyl and CO is carbonyl.", "molecules": ["CoCp(CO)₂, dicarbonyl(cyclopentadienyl)cobalt"], "structure_from": "r²SCAN+rVV10 in our DFT code relaxed it, after a search with a learned potential. In that functional the step's energy is -1.54 eV, where a negative one is downhill. That doesn't show that the step occurs, and the product may have lower forms.", "series": ["Core levels after a step on several surfaces: CoCp(CO)₂ dissociates at its bond to CO, changing the surface", "Core levels after a step on bare Cu(111): CoCp(CO)₂ loses one CO after another, the first as it arrives from the gas, changing the number of ligands already lost"], "slab": "The slab was cut from the bulk crystal, with 4 atomic layers. The lowest 2 are held at the bulk's places. Here its cell has 64 Cu, Co, 7 C, 5 H and 2 O in all, on 0.88 nm², which makes 1.14 of the added species per nm².", "definition": "A binding energy is the energy that takes one electron out of that atom's core shell, with the other electrons relaxed and the nuclei held, as in the main line of an X-ray photoelectron spectrum (XPS). It counts from the Fermi level. For a shift from a gas, the clean face's work function is added. A shift is this line less the other, so that a positive one is a higher binding energy. Its initial-state part is the change in the depth of the shell's Kohn–Sham level without a hole, and its final-state part is the rest, which is negative where the hole is better screened. Satellites, multiplets and vibrations are left out.", "method": "Plane-wave PAW DFT in VASP 6.6.1, in r²SCAN, RPBE and PBEsol, all on that one structure, with a cutoff of 450 eV, real-space projectors, Gaussian smearing of 0.15 eV, a shifted 4×4 mesh, and the Coulomb kernel cut off across the vacuum. The PAW files are Cu, Co, C, H and O. Each energy is the difference of two self-consistent total energies, with and without the hole (ΔSCF). The hole is spherical and has no spin, and the rest of the core is frozen. The runs are spin-polarised, with a free moment. The electron goes to the Fermi level. Our own classical correction, for a charge and its mirror image with the calculated dipole, takes out the repulsion of the hole's periodic images. Charges are Bader's, from critic2, and count the hole's own. They're only a rough guide to a shift, since a hole makes its atom's basin swell, and the border between two atoms of one element moves easily. So a species' gain of Bader electrons overstates what the hole draws from the slab, most of all where its atom is bonded to the surface. A bond here is a distance within about 0.4 Å of the sum of two covalent radii.", "scale": "The calculation gives only differences, so each functional is made to match one measured line of each element, which no shift depends on: Co 2p3/2 at 778.06 eV from the Fermi level in CoTe₂ (as given by Shelke et al., 2025); C 1s at 290.84 eV in CH4 gas (as given by Wang and Chong, 2025); O 1s at 539.9 eV in H2O gas (as given by Ozaki et al., 2016); Cu 2p3/2 at 932.7 eV from the Fermi level in copper (as given by the X-Ray Data Booklet).", "known_errors": "Our lab check was on faces of metals, clean and with atoms or small molecules. r²SCAN missed 19 measured shifts of the substrate's own top atoms by 0.07 eV on average, or 20% of their mean size (RPBE by 0.06 eV and PBEsol by 0.06 eV), and by 0.1 at most, and had the right sign in 15 of the 15 of 0.2 eV or more. It missed 34 binding energies by 0.20 eV on average, or 0.05% (RPBE by 0.26 eV and PBEsol by 0.27 eV), and by 0.7 at most. In a change of those from one species or surface to another it missed by 0.29 eV, or 23% of the changes' mean size. That met our own marks. It had no case like this one, with such a species on this sort of substrate, so these values' errors may be larger. A transition metal's own line in a compound is less sure: r²SCAN missed 6 measured shifts of Ti, Cr, Fe and Co between gases by 0.45 eV on average, or 18% (HSE06 by 0.30 eV). The scale of Co is set in a metallic crystal, and carries over to other materials less well. On such scales r²SCAN's binding energies of gases were off from measurements by -0.1 to +0.1 eV for Sn, -1.2 to -0.3 eV for Ti, -1.1 to -0.3 eV for Cr, +0.3 to +0.4 eV for Fe and +0.2 to +0.9 eV for Co (at most 0.3%), and no other element was tested. A distance between such a line and another element's has that error too, and shifts between like compounds should be surer. On the molecules by which we chose the PAW files, r²SCAN's shifts differed on average from those of all-electron PySCF, whose whole core relaxes, by 0.04 eV for Co (5%; 2 molecules; 0.17 eV in the final-state part alone), 0.05 eV for C (1%; 10 molecules; 0.03 eV in the final-state part alone), 0.03 eV for O (2%; 8 molecules; 0.05 eV in the final-state part alone) and 0.09 eV for Cu (16%; 3 molecules; 0.10 eV in the final-state part alone). In tests on Al, Cu or Ru, a line moved by 0.02 eV on average and 0.07 at most with the holes twice as far apart, at the same coverage (6 holes, in PBEsol); by 0.01 eV on average and 0.02 at most with a finer k-mesh (6 holes, in PBEsol); by 0.04 eV on average and 0.14 at most with a cutoff of 600 eV and exact projectors (6 holes, in r²SCAN). At the top of a tall species the holes' distance moved one by 0.11 eV. No thicker slab of a metal was tested. No shift of a surface species from a free molecule was checked against measurements, and such a one also has the error of the face's vacuum level. The lines are for this coverage, and include the field of the species in the other cells. In three PBEsol tests outside metals, a quarter of the coverage moved a line by 0.14 to 0.37 eV, or 14 to 27% of the species' change to the vacuum level. A line also depends on its structure: bonds 0.02 Å shorter moved one molecule's Hf 4f by 0.22 eV.", "doubts_on_the_structure": ["The single point of the path's end has a force of 0.14 eV/Å, where the run that made its structure had 0.01. That run had no spin, and the single point has moments."], "substrate": {"about": "Its own lines are of a hole in a supercell of 64 atoms of the bulk crystal, at the slab's calculated lattice. The scales' crystals have lattices of their own, so even a pure metal's line can differ a little from the one that sets its scale.", "binding_energy_eV": {"Cu 2p3/2": {"r²SCAN": 932.8, "RPBE": 932.81, "PBEsol": 932.81}}, "clean_face's_work_function_eV": {"r²SCAN": 4.85, "RPBE": 4.61, "PBEsol": 4.92}, "work_function_with_the_species_in_r²SCAN_eV": 4.29}, "lines": [{"line": "Co 2p3/2", "atom": "Co1", "which_is": "Co in C6H5CoO, bonded to 6 C, and to 3 Cu of the surface", "atoms_like_it_with_itself": 1, "bond_lengths_ang": {"C": [1.73, 2.05, 2.06, 2.1, 2.11, 2.12], "surface Cu": [2.46, 2.48, 2.48]}, "height_over_the_clean_face's_outermost_heavy_atom_ang": 2.0, "binding_energy_eV": {"r²SCAN": 778.54, "RPBE": 778.57, "PBEsol": 778.6}, "shifts": [{"from": "free CoCp(CO)2's Co bonded to 7 C", "eV": {"r²SCAN": -3.09, "RPBE": -3.15, "PBEsol": -2.91}, "initial-state_part_in_r²SCAN_eV": 0.2, "final-state_part_in_r²SCAN_eV": -3.29}], "in_r²SCAN": {"bader_charge_without_and_with_the_hole_e": [0.42, 0.31], "species'_gain_of_bader_electrons_with_the_hole": 1.0, "correction_for_the_hole's_images_already_included_eV": 0.0}}, {"line": "C 1s", "atom": "C2", "which_is": "C in CO, bonded to O, and to 3 Cu of the surface", "atoms_like_it_with_itself": 1, "bond_lengths_ang": {"O": [1.17], "surface Cu": [2.01, 2.01, 2.04]}, "height_over_the_clean_face's_outermost_heavy_atom_ang": 1.5, "binding_energy_eV": {"r²SCAN": 285.65, "RPBE": 285.56, "PBEsol": 285.79}, "shifts": [{"from": "free CoCp(CO)2's C bonded to O and Co", "eV": {"r²SCAN": -2.32, "RPBE": -2.37, "PBEsol": -2.15}, "initial-state_part_in_r²SCAN_eV": 1.11, "final-state_part_in_r²SCAN_eV": -3.43}], "in_r²SCAN": {"bader_charge_without_and_with_the_hole_e": [0.72, -0.01], "species'_gain_of_bader_electrons_with_the_hole": 1.19, "correction_for_the_hole's_images_already_included_eV": 0.0}}, {"line": "O 1s", "atom": "O3", "which_is": "O in C6H5CoO, bonded to C", "atoms_like_it_with_itself": 1, "bond_lengths_ang": {"C": [1.17]}, "height_over_the_clean_face's_outermost_heavy_atom_ang": 2.6, "binding_energy_eV": {"r²SCAN": 531.56, "RPBE": 531.53, "PBEsol": 531.62}, "shifts": [{"from": "free CoCp(CO)2's O bonded to C", "eV": {"r²SCAN": -2.61, "RPBE": -2.72, "PBEsol": -2.54}, "initial-state_part_in_r²SCAN_eV": 0.25, "final-state_part_in_r²SCAN_eV": -2.86}], "in_r²SCAN": {"bader_charge_without_and_with_the_hole_e": [-1.17, -0.76], "species'_gain_of_bader_electrons_with_the_hole": 0.85, "correction_for_the_hole's_images_already_included_eV": -0.01}}, {"line": "C 1s", "atom": "C4", "which_is": "C in C6H5CoO, bonded to O and Co, and to Cu of the surface", "atoms_like_it_with_itself": 1, "bond_lengths_ang": {"O": [1.17], "Co": [1.73], "surface Cu": [2.09]}, "height_over_the_clean_face's_outermost_heavy_atom_ang": 2.1, "binding_energy_eV": {"r²SCAN": 285.7, "RPBE": 285.61, "PBEsol": 285.82}, "shifts": [{"from": "free CoCp(CO)2's C bonded to O and Co", "eV": {"r²SCAN": -2.27, "RPBE": -2.33, "PBEsol": -2.13}, "initial-state_part_in_r²SCAN_eV": 0.68, "final-state_part_in_r²SCAN_eV": -2.95}], "in_r²SCAN": {"bader_charge_without_and_with_the_hole_e": [0.78, 0.1], "species'_gain_of_bader_electrons_with_the_hole": 0.97, "correction_for_the_hole's_images_already_included_eV": 0.0}}, {"line": "C 1s", "atom": "C5", "which_is": "C in C6H5CoO, bonded to H, 2 C and Co", "atoms_like_it_with_itself": 5, "bond_lengths_ang": {"H": [1.08], "C": [1.42, 1.43], "Co": [2.11]}, "height_over_the_clean_face's_outermost_heavy_atom_ang": 3.1, "binding_energy_eV": {"r²SCAN": 284.32, "RPBE": 284.31, "PBEsol": 284.36}, "shifts": [{"from": "free CoCp(CO)2's C bonded to H, 2 C and Co", "eV": {"r²SCAN": -1.74, "RPBE": -1.89, "PBEsol": -1.73}, "initial-state_part_in_r²SCAN_eV": 0.59, "final-state_part_in_r²SCAN_eV": -2.33}], "in_r²SCAN": {"bader_charge_without_and_with_the_hole_e": [-0.11, -1.25], "species'_gain_of_bader_electrons_with_the_hole": 0.77, "range_of_the_like_atoms'_initial-state_shifts_from_this_one_eV": [-0.03, 0.08], "correction_for_the_hole's_images_already_included_eV": -0.03}}, {"line": "O 1s", "atom": "O6", "which_is": "O in CO, bonded to C", "atoms_like_it_with_itself": 1, "bond_lengths_ang": {"C": [1.17]}, "height_over_the_clean_face's_outermost_heavy_atom_ang": 2.6, "binding_energy_eV": {"r²SCAN": 531.4, "RPBE": 531.38, "PBEsol": 531.48}, "shifts": [{"from": "free CoCp(CO)2's O bonded to C", "eV": {"r²SCAN": -2.77, "RPBE": -2.87, "PBEsol": -2.68}, "initial-state_part_in_r²SCAN_eV": 0.65, "final-state_part_in_r²SCAN_eV": -3.42}], "in_r²SCAN": {"bader_charge_without_and_with_the_hole_e": [-1.11, -0.74], "species'_gain_of_bader_electrons_with_the_hole": 1.02, "correction_for_the_hole's_images_already_included_eV": 0.0}}, {"line": "Cu 2p3/2", "atom": "Cu7", "which_is": "surface Cu bonded to 9 Cu, and to C and Co of the species", "atoms_like_it_with_itself": 1, "bond_lengths_ang": {"Cu": "2.50 to 2.55", "species C": [2.09], "species Co": [2.46]}, "height_over_the_clean_face's_outermost_heavy_atom_ang": 0.1, "binding_energy_eV": {"r²SCAN": 932.96, "RPBE": 932.96, "PBEsol": 932.97}, "shifts": [{"from": "the substrate's own line", "eV": {"r²SCAN": 0.16, "RPBE": 0.15, "PBEsol": 0.16}, "initial-state_part_in_r²SCAN_eV": 0.24, "final-state_part_in_r²SCAN_eV": -0.08}], "in_r²SCAN": {"bader_charge_without_and_with_the_hole_e": [0.06, 0.56], "correction_for_the_hole's_images_already_included_eV": 0.0}}, {"line": "Cu 2p3/2", "atom": "Cu8", "which_is": "surface Cu bonded to 9 Cu, and to C of the species", "atoms_like_it_with_itself": 3, "bond_lengths_ang": {"Cu": "2.50 to 2.59", "species C": [2.01]}, "height_over_the_clean_face's_outermost_heavy_atom_ang": 0.1, "binding_energy_eV": {"r²SCAN": 933.02, "RPBE": 933.02, "PBEsol": 933.03}, "shifts": [{"from": "the substrate's own line", "eV": {"r²SCAN": 0.21, "RPBE": 0.21, "PBEsol": 0.21}, "initial-state_part_in_r²SCAN_eV": 0.3, "final-state_part_in_r²SCAN_eV": -0.09}], "in_r²SCAN": {"bader_charge_without_and_with_the_hole_e": [0.1, 0.56], "range_of_the_like_atoms'_initial-state_shifts_from_this_one_eV": [-0.12, 0.01], "correction_for_the_hole's_images_already_included_eV": 0.0}}, {"line": "Cu 2p3/2", "atom": "Cu9", "which_is": "surface Cu bonded to 9 Cu, and to Co of the species", "atoms_like_it_with_itself": 2, "bond_lengths_ang": {"Cu": "2.50 to 2.54", "species Co": [2.48]}, "height_over_the_clean_face's_outermost_heavy_atom_ang": 0.0, "binding_energy_eV": {"r²SCAN": 932.56, "RPBE": 932.56, "PBEsol": 932.56}, "shifts": [{"from": "the substrate's own line", "eV": {"r²SCAN": -0.25, "RPBE": -0.25, "PBEsol": -0.25}, "initial-state_part_in_r²SCAN_eV": -0.26, "final-state_part_in_r²SCAN_eV": 0.01}], "in_r²SCAN": {"bader_charge_without_and_with_the_hole_e": [-0.02, 0.49], "correction_for_the_hole's_images_already_included_eV": 0.0}}], "agreement_of_the_functionals": {"shifts_whose_sign_they_agree_on": 9, "shifts_whose_sign_they_disagree_on": 0, "their_mean_span": "0.13 eV, or 8% of the shifts' mean size"}, "clean_face's_top_atoms'_binding_energies_in_r²SCAN_eV": ["Cu bonded to 9 Cu, 0.0 Å deep: 932.48", "Cu bonded to 12 Cu, 2.0 Å deep: 932.77"], "structure": {"about": "In Å, with z along the outward normal. The atoms with lines are numbered, and the rest of the species and the slab's nearest atoms follow.", "cell_ang": [[10.07, 0.0, 0.0], [-5.035, 8.721, 0.0], [0.0, 0.0, 21.0]], "atoms": ["Co1 0.00 0.00 0.00", "C2 -3.79 2.18 -0.57", "O3 -1.87 -2.08 0.51", "C4 -1.17 -1.28 0.03", "C5 0.11 1.80 1.10", "O6 -3.74 2.15 0.60", "Cu7 -1.25 -0.73 -1.99", "Cu8 -3.75 3.63 -1.96", "Cu9 0.02 1.45 -2.01", "C -0.49 0.76 1.85", "C 0.47 -0.31 1.97", "C 1.65 0.08 1.29", "C 1.43 1.38 0.75", "H -1.49 0.75 2.25", "H 0.30 -1.25 2.48", "H 2.55 -0.50 1.19", "H 2.16 1.99 0.24", "H -0.35 2.74 0.85", "Cu -5.02 1.43 -1.97", "Cu -2.48 1.44 -1.95", "Cu 2.54 1.44 -2.05", "Cu 1.29 -0.75 -1.98", "Cu -4.99 5.79 -2.04", "Cu -2.49 -0.01 -4.05", "Cu -1.24 2.16 -4.06", "Cu -2.49 5.80 -2.04", "Cu 1.27 2.16 -4.08", "Cu 0.03 -0.02 -4.07", "Cu 1.28 3.64 -2.08", "Cu -1.22 3.64 -2.06", "Cu -1.23 -2.18 -4.06", "Cu -3.78 -0.76 -2.07", "Cu -5.00 4.34 -4.06", "Cu -2.51 4.34 -4.07", "Cu -2.52 -2.94 -2.07", "Cu -6.29 3.63 -2.06", "Cu -3.74 2.16 -4.10", "Cu -6.27 -0.74 -2.05", "Cu 0.02 4.35 -4.09", "Cu -7.54 -0.02 -4.08", "Cu -3.75 -2.19 -4.09", "Cu -6.26 2.16 -4.06"]}, "run_times": ["the ground state of a slab in VASP, in PBEsol and then RPBE and then r²SCAN (79 atoms): 3,376 s on 16 vCPUs (AMD EPYC).", "a core hole of a slab in VASP, in PBEsol and then RPBE and then r²SCAN, 9 runs (79 atoms): 4,276 to 5,871 s each on 16 vCPUs (AMD EPYC, Intel Xeon)."]}